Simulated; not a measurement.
{"formula": "MgCu2Ga", "space_group": "Fm-3m", "property": "optical response and colour of a metal", "method": {"name": "r²SCAN", "program": "dft", "known_error": "In our tests on 21 metals, its reflectance near 633 nm missed the measured one by 4 percentage points in the median, but by 19 to 28 in copper, TiN and AuAl₂, and in an earlier test by 38 in VN."}, "notes": ["The spectrum is that of independent particles, without local fields or spin–orbit coupling. The free electrons' damping isn't calculated, but taken as 0.1 eV. The transitions between bands are smeared by 0.1 eV, and their lifetimes, which would smooth peaks and dips, are left out.", "A reflectance is a flat surface's at normal incidence, and the colour is that of its mirror reflection in daylight. They and ε are means over polarisations. The film is free-standing and has that mean ε, and the sunlight is AM1.5G. The sphere is far smaller than the wavelength, and a value for a range is a mean over photon energy. The dip is the lowest clear local minimum from 390 to 750 nm, and its place is only rough.", "r²SCAN puts the filled d bands of Cu too high, so any transitions from them begin too low, in a true metal by some tenths of an eV.", "The lowest plasmon is taken as the first energy at which ε₁ rises through zero with an ε₂ under 2, or under 5 if that zero is sharp. The strongest peak of energy loss can lie far higher. Over 8 eV ε₁ often grazes zero, so the plasmon can be many eV wide, and another zero could have counted. Its energy hasn't been tested against measurement."], "caution": "The crystal's structure or ground state is in some doubt; see the notes after the results.", "values": {"unscreened_plasma_energy_of_free_electrons_eV": 7.94, "lowest_plasmon_eV": 14.66, "interband_onset_eV": null, "reflectance_percent": {"450 nm": 65, "550 nm": 58, "633 nm": 44, "650 nm": 39}, "permittivity_at_633_nm": {"ε1": 13, "ε2": 15}, "dip_in_reflectance": {"wavelength_nm": 700, "reflectance_percent": 27}, "interband_ε2": {"0.5 eV": 34, "0.75 eV": 14, "1 eV": 3.3, "1.25 eV": 1.9, "1.5 eV": 3.1, "2 eV": 17, "3 eV": 19, "5 eV": 5.0}, "colour_CIELAB": {"L*": 80, "a*": -7, "b*": -8, "C*": 10}, "sunlight_absorbed_by_an_opaque_piece_percent": 30, "daylight_through_a_10_nm_film_percent": 16, "absorption_of_a_small_sphere_in_water_um2_per_um3": {"400 to 700 nm": 9.4, "700 to 1350 nm": 8.9}, "mean_interband_ε2_from_800_to_2500_nm": 9.2}, "structure": {"cell": {"a": 6.034}, "sites": [["Mg", "4a", 0, 0, 0], ["Cu", "8c", 0.25, 0.25, 0.25], ["Ga", "4b", 0.5, 0.5, 0.5]], "relaxed_in": "r²SCAN", "starting_structure": "a calculated one from the Alexandria database"}, "ground_state": {"method": "r²SCAN", "program": "dft", "energy_above_hull_meV_per_atom": 75, "magnetic_order": "none"}, "notes_on_the_results": {"notes": ["The mean ε₁ first rises through zero at 1.71 eV, but with an ε₂ of 5.5 that is too damped to count as a plasmon. The lowest zero that is sharp, or has little loss, is the plasmon at 14.66 eV.", "Up to 8 eV, the mean ε₂ of the transitions between bands has a local peak of 31 at 2.4 eV. It is already over 1 at 0.3 eV, the lowest energy that is looked at, so no onset is given. A clear window, in which it stays under 1 just above the plasmon, is looked for only where the plasmon lies under 5 eV.", "Between 0.5 and 5 eV, a small sphere of it in water absorbs with its most prominent peak at 1.64 eV, where its cross-section for each volume is 34 μm² per μm³ and ε is −3.7 + 5.2i. By 5 eV that cross-section has risen further, to 103. The sphere's plasmon needs ε₁ near −3.5 and a small ε₂.", "The remaining notes are on the crystal's structure and ground state.", "Another structure of this formula, one built by analogy with a form of MgAu₂Ga, in space group P6_3/mmc, lies 45 meV per atom below the crystal."]}, "run_times": {"this_property": ["r²SCAN single point with independent-particle optics (4 atoms, 10×10×10 k-mesh, 49 bands, k·p interpolation between the k-points): 30 s on 4 vCPUs (Intel Xeon)."]}}